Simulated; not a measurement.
{"formula": "K5BrCl4", "space_group": "R-3m", "property": "spin–orbit splittings at the band edges", "method": {"name": "r²SCAN with spin–orbit coupling", "program": "dft", "known_error": "In our tests on 11 semiconductors with no atom heavier than tellurium, r²SCAN's split-off energies were typically 5% under the measured ones (in Carrier and Wei, arXiv:cond-mat/0403409), while its gaps are usually too narrow, and its spin splittings have had only one test against measurement (Sakano et al., arXiv:1205.3005)."}, "notes": ["The bands, and so the gap, were made self-consistent with spin–orbit coupling, with no atom moved.", "The crystal has an inversion, which with time reversal keeps every level twofold, so no band's spins are split.", "The remaining notes are on the crystal's structure and ground state.", "The gap of a halide in r²SCAN+rVV10 is typically 25 to 35% too narrow, by our tests."], "caution": "Some of these results are doubtful; see the notes after them.", "structure": {"cell": {"a": 4.45, "c": 54.54}, "sites": [["K", "3a", 0, 0, 0], ["K", "6c", 0, 0, 0.2027], ["K", "6c", 0, 0, 0.3986], ["Br", "3b", 0, 0, 0.5], ["Cl", "6c", 0, 0, 0.098], ["Cl", "6c", 0, 0, 0.3007]], "relaxed_in": "r²SCAN+rVV10", "starting_structure": "a calculated one from the Materials Project"}, "values": {"r²SCAN_gap_without_the_coupling_eV": 5.32, "r²SCAN_gap_with_the_coupling_eV": 5.16, "valence_top_at": "Γ", "conduction_bottom_at": "Γ", "valence_spin_splitting_meV": 0, "valence_spin_splitting_coefficient_α_eV_Å": 0, "conduction_spin_splitting_meV": 0, "conduction_spin_splitting_coefficient_α_eV_Å": 0}, "ground_state": {"method": "r²SCAN+rVV10", "program": "dft", "energy_above_hull_meV_per_atom": 2, "magnetic_order": "none"}, "notes_on_the_results": {"notes": ["Without the coupling, the valence edge at Γ has three levels within 382 meV. With it, the second pair of levels there lies 216 meV lower than the first, and the third 616 meV lower. The closest fit to one threefold level has a split-off energy of 380 meV. That doesn't count as a value, since levels so far apart may be unrelated, and fit by chance.", "Without the coupling, the conduction edge isn't a threefold level that lies clear of the other bands, so it gets no split-off energy."]}, "run_times": {"this_property": ["r²SCAN single point, 2 runs (10 atoms): 7 s (25 k-points) and 14 s (169 k-points) on 4 vCPUs (Intel Xeon).", "r²SCAN single point with band energies, 2 runs (10 atoms, 25 k-points): 8 s (bands at 8 k-points) and 11 s (bands at 35 k-points) on 4 vCPUs (Intel Xeon).", "r²SCAN+SOC single point with band energies (10 atoms, 25 k-points, with a search for the band edges over many further k-points): 6 s on 16 vCPUs (AMD EPYC).", "Together these used 4.3 vCPU-minutes."]}}